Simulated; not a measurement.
{"formula": "URuAl", "space_group": "P-62m", "property": "Mössbauer parameters", "of": {"nucleus": "99Ru"}, "method": {"name": "r²SCAN", "program": "dft", "known_error": "In our tests its isomer shifts missed 11 measured ones by 0.06 mm/s on average, of a range of 1.9."}, "notes": ["The parameters are for atoms at rest. Velocities are for the γ ray of 89.4 keV. The coupling is eQVzz, for the excited level's tabulated quadrupole moment Q of +231 mb (Stone, IAEA, INDC(NDS)-0833, 2021). A site's number counts its element's sites in the structure's order.", "The hyperfine field rests on the calculated magnetic order, leaves out its orbital and dipolar parts, which can be as large, and isn't given as a value. In our tests on two oxides, with parallel spins, it was 0.9 and 2.9 times the measured one.", "The isomer shift is against Ru metal, from the density at the nucleus by a straight line that is fitted to the measured shifts of 11 sites. Four of those are complex ions, which we calculated in salts of our own choice. We haven't compared this nucleus's calculated couplings with measured ones.", "Spin–orbit coupling is left out, which can move the gradients at and beside U. In our tests it moved some heavy elements' by next to nothing, and Bi's in Bi₂Se₃ by over half.", "The gradients are those of the magnetic state, whose order, uneven filling of the orbitals or slight distortion can give a site a gradient or an asymmetry that the structure's symmetry forbids.", "The remaining notes are on the crystal's structure and ground state.", "A partly filled 5f shell has several states in r²SCAN, and a calculation can end in one that is up to 0.1 eV per atom above the lowest, with another gap and another ranking of the magnetic orders. In our tests, r²SCAN's volumes for metals with moments on uranium ran from 4% too small to 7% too large.", "DFT can miss strong correlation in the 5f bands of uranium, so the real states at the Fermi level may be quite different.", "r²SCAN can give a metal moments that are too large, or that the real one lacks, and can choose the wrong order."], "caution": "The crystal's structure or ground state is in some doubt; see the notes after the results.", "values": {"sites": {"Ru1": {"isomer_shift_mm_per_s": -0.01, "quadrupole_coupling_mm_per_s": -0.67, "Vzz_1e21_V_per_m2": -8.69, "asymmetry": 0, "Vzz_axis": "along c", "contact_hyperfine_field_T": null}, "Ru2": {"isomer_shift_mm_per_s": 0.22, "quadrupole_coupling_mm_per_s": 0.69, "Vzz_1e21_V_per_m2": 8.86, "asymmetry": 0, "Vzz_axis": "along c", "contact_hyperfine_field_T": null}}, "mean_isomer_shift_mm_per_s": 0.15}, "structure": {"cell": {"a": 6.782, "c": 4.157}, "sites": [["U", "3f", 0.4269, 0, 0], ["Ru", "1a", 0, 0, 0], ["Ru", "2d", "1/3", "2/3", 0.5], ["Al", "3g", 0.7687, 0, 0.5]], "relaxed_in": "r²SCAN", "starting_structure": "a calculated one from the Materials Project"}, "ground_state": {"method": "r²SCAN", "program": "dft", "energy_above_hull_meV_per_atom": 47, "magnetic_order": "ferromagnetic"}, "notes_on_the_results": {"notes": ["At Ru1 the calculation gives a contact hyperfine field of −1.2 T, counted as positive along the crystal's net spin moment.", "At Ru2 the calculation gives a contact hyperfine field of −4.5 T, counted as positive along the crystal's net spin moment.", "By Löwdin's projections, Ru1's d orbitals hold 7.46 electrons, and dxy + dx²−y² − (dxz + dyz)/2 − dz² is −0.02, with z along the axis of Vzz; Ru2's d orbitals hold 7.35 electrons, and dxy + dx²−y² − (dxz + dyz)/2 − dz² is −0.01, with z along the axis of Vzz. These counts move charge from anions to cations, so they compare only between sites with like neighbours, and to about 0.03 electron. A positive imbalance makes Vzz more positive, but uneven p orbitals, which aren't counted, often outweigh it.", "The remaining notes are on the crystal's structure and ground state.", "The ground state's moments on uranium are the spins alone, without the orbital moments that spin–orbit coupling brings. The real moments on uranium, and their order, may be quite different, and in many such metals they vanish."]}, "run_times": {"this_property": ["r²SCAN single point with electric field gradients, 2 runs (9 atoms, spin-polarised): 74 s (1,500 k-points) and 2.2 min (2,880 k-points) on 16 vCPUs (AMD EPYC).", "r²SCAN single point (9 atoms, 768 k-points, spin-polarised): 3.2 min on 4 vCPUs (AMD EPYC).", "Together these used 67 vCPU-minutes."]}}